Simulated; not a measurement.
{"formula": "TiNiIr", "space_group": "P6_3/mmc", "property": "electron–phonon coupling and superconductivity", "method": {"name": "Harmonic phonons and their coupling to the electrons by linear response in PBEsol, with spin–orbit coupling, and then the isotropic Eliashberg equations, with an assumed μ* of 0.13, the conventional value (arXiv:cond-mat/9604124), which we take at the phonons' root mean square energy", "program": "dft", "known_error": "In our tests on 11 heavy superconductors it gave 0.4 to 3.4 times the measured transition temperatures, and typically 0.8 times."}, "notes": ["The mesh of phonons stands for a supercell 12 Å wide. The electrons' smearing of 0.4 eV, with which the phonons were calculated, can hide a weak charge-density wave. For the sums over the Fermi surface, the phonons and their coupling were interpolated onto a much denser mesh.", "A transition temperature of zero means that none was found down to 0.1 K.", "It's in PBEsol since we don't run r²SCAN's linear response with spin–orbit coupling."], "caution": "Some of these results are doubtful; see the notes after them.", "structure": {"cell": {"a": 4.145, "c": 5.309}, "sites": [["Ti", "2c", "1/3", "2/3", 0.25], ["Ni", "2d", "1/3", "2/3", 0.75], ["Ir", "2a", 0, 0, 0]], "relaxed_in": "r²SCAN", "starting_structure": "a guess, made by putting other elements into another crystal's structure, and relaxing or resizing it with learned potentials"}, "values": {"electron_phonon_coupling_lambda": 0.33, "lambda_by_the_element_that_moves": {"Ti": 0.09, "Ni": 0.12, "Ir": 0.12}, "three_lowest_branches_share_of_lambda_percent": 21, "most_strongly_coupled_share_of_the_zone_that_gives_half_of_lambda_percent": 44, "superconducting_temperature_K": 0.0, "superconducting_temperature_at_other_mu_star_K": {"0.10": 0.22, "0.16": 0}, "superconducting_temperature_anisotropic_K": 0.0, "sommerfeld_coefficient_with_phonon_enhancement_mJ_per_K2_per_mol_of_formula_units": 5.9, "states_of_both_spins_at_fermi_level_per_eV_per_atom": 0.63, "plasma_energy_eV": 3.9, "root_mean_square_fermi_speed_1e6_m_per_s": 0.35, "coupling_weighted_logarithmic_mean_phonon_energy_meV": 19, "coupling_weighted_root_mean_square_phonon_energy_meV": 22, "lambda_times_mean_square_phonon_energy_meV2": 160, "phonon_energy_below_which_half_of_lambda_lies_meV": 19, "highest_phonon_energy_meV": 40}, "ground_state": {"method": "r²SCAN", "program": "dft", "energy_above_hull_meV_per_atom": 0, "magnetic_order": "none"}, "notes_on_the_results": {"notes": ["The values aren't for the structure given, but for the one to which it relaxes again in PBEsol without spin–orbit coupling, where its volume is 1.3% smaller.", "With an eighth of the points on the mesh for the Fermi surface, λ comes out within 1%. The full mesh's density of states is within 3% of the converged one. The phonons' own mesh wasn't refined. The phonons were calculated directly at none of the wavevectors that would double the primitive cell, so an instability there could be missed."]}, "run_times": {"this_property": ["PBEsol single point, 2 runs (6 atoms): 6 s (180 k-points) and 13 s (1,440 k-points) on 4 vCPUs (Intel Xeon).", "PBEsol relaxation (6 atoms, 567 k-points, 6 steps): 17 s on 4 vCPUs (Intel Xeon).", "PBEsol+SOC DFPT electron–phonon coupling with its ground state, Boltzmann resistivity and Eliashberg equations (6 atoms, 9×9×9 k-mesh, 3×3×3 q-mesh, 20×20×20 fine k- and q-mesh): 41 min on 60 vCPUs (Intel Xeon).", "Together these used 41 vCPU-hours."]}}